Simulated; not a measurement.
{"molecule": "GeCl(OH)", "what": "The cross section and rate for the ionisation of chloro(hydroxo)germanium by electrons, with its polarisability, in the gas", "formula": "HClGeO", "ligands": {"OH": "hydroxo"}, "about": "Each species is calculated as one molecule in vacuum, in its lowest form found. Molecules are chosen to fill series, and some have never been made.", "series": ["The ions of MCl(OH), in the gas", "The ions of Ge(OH)X, in the gas", "The ions of GeClX, in the gas", "The ions of GeClₙ(OH), in the gas", "The ions of GeCl₂₋ₙ(OH)ₙ, in the gas", "The ions of GeCl(OH)ₙ, in the gas"], "method": {"structure": "The lowest form found of the neutral, a singlet, from starts that the learned potential OrbMol-v2 proposed. It was relaxed in ωB97X-D3(BJ), in PySCF.", "cross_section": "The binary-encounter-Bethe (BEB) model of Kim and Rudd (Phys. Rev. A 50, 3954), a formula with no fitted constant, on the binding and kinetic energies of Hartree–Fock orbitals from PySCF 2.15.1. Those are in def2-TZVP. The level with the largest share (94%) of the orbital that ωB97X-D3(BJ)'s ion lacks is moved to ωB97M-V's vertical ionisation energy, as is any that lies above that, and the others keep Hartree–Fock's energies, which are often too deep. The rates depend strongly on those levels, so they're rougher than the peak. It's the total over all the ions that a collision gives, but leaves out excitation followed by autoionisation. Orbitals of like energies are listed together. Atoms beyond Ne have that basis uncontracted, and SBKJC core potentials, after Huo and Kim (Chem. Phys. Lett. 319, 576). Ionisation from those cores is left out.", "on_G₀W₀'s_levels": "The same sum, on ωB97X-D3(BJ)'s orbitals in that basis, with their binding energies from PySCF's G₀W₀ (density-fitted, by analytic continuation), and with no level moved. Each estimates a band of the photoelectron spectrum, without spin–orbit coupling, though beyond about 20 eV a real band often breaks up into satellites. Levels that DFT puts deeper than 40 eV only keep DFT's energies, and are marked so. A level's make-up is Löwdin's, in the free atoms' orbitals.", "dipole_and_polarisability": "ωB97M-V without its VV10 term, in PySCF, with all electrons in x2c-TZVPPall and diffuse functions. The polarisability is the electronic part alone, from the dipole in small static fields."}, "checks_against_measurements": ["On 13 measured peak cross sections of main-group molecules (etchants, CO2 and halides of Si, Ga, Ge and Sn), BEB on Hartree–Fock's levels is off by a mean of 1.54 Å² (20.6%), and it misses the limits that were set beforehand (20% in values, 50% in their differences, and 85% of those with the right sign). Its mean signed error is -9.8%, and its largest is 3.71 Å². Its differences between related molecules are 38% off, and 10 of the 11 that are clearly not zero have the right sign. On those 13, BEB on G₀W₀'s levels is off by 22.7%, and misses the limits too. On 7 more (alcohols, oxides of nitrogen and C2H2), which are too few to judge, the two are off by 12.5% and 20.6%, or 16.1% and 19.5% with a rough value for SiMe4.", "The rates, and the cross sections away from the peak, aren't checked.", "On 240 measured photoelectron bands up to 20 eV, of 50 small closed-shell molecules with no metal (matched in order), G₀W₀ is off by a mean of 0.24 eV (1.6%) and at most 1.0 eV, which passes the limit of 3% that was set beforehand. On 58 measured first bands of closed shells, many with heavy atoms, G₀W₀ is off by a mean of 0.15 eV (1.3%) and at most 0.5 eV, which passes the limit of 3% that was set beforehand. Radicals' aren't checked.", "On 16 measured polarisabilities (of hydrides, halides, three metallocenes and OsO4), ωB97M-V is off by a mean of 0.31 Å³ (3.6%), which passes the limit of 6% that was set beforehand, as do its trends. It had no case like this one, so this counts as unchecked."], "vertical_ionisation_energy_eV": {"ωB97M-V": 10.61, "PBE0-D3(BJ)": 10.47, "r²SCAN-D4": 10.42, "B2GP-PLYP-D3(BJ)": 10.58, "CCSD(T)": 10.67}, "Hartree–Fock_orbitals_[binding_eV,kinetic_eV,electrons]": [[10.7, 20.5, 2, "moved to the ionisation energy"], [12.5, 26.0, 4], [14.3, 39.0, 2], [14.3, 52.3, 2], [17.0, 39.6, 2], [20.0, 37.4, 2], [29.2, 14.5, 2], [36.3, 70.8, 2], [559.7, 794.5, 2]], "BEB_cross_section_Å²": {"12 eV": 0.204, "15 eV": 1.14, "20 eV": 2.99, "30 eV": 5.53, "50 eV": 7.54, "70 eV": 7.94, "100 eV": 7.68, "200 eV": 6.04, "500 eV": 3.51, "1000 eV": 2.12}, "its_peak": {"eV": 72, "Å²": 7.94}, "BEB_rate_coefficient_for_Maxwellian_electrons_m³_per_s": {"kT = 2 eV": {"value": 1.6e-16, "with_the_methods'_highest_and_lowest_ionisation_energies": [1.6e-16, 1.7e-16]}, "kT = 3 eV": {"value": 1.5e-15, "with_the_methods'_highest_and_lowest_ionisation_energies": [1.5e-15, 1.6e-15]}, "kT = 5 eV": {"value": 1e-14, "with_the_methods'_highest_and_lowest_ionisation_energies": [1e-14, 1.1e-14]}, "kT = 10 eV": {"value": 5.5e-14, "with_the_methods'_highest_and_lowest_ionisation_energies": [5.5e-14, 5.6e-14]}}, "on_G₀W₀'s_levels": {"G₀W₀_levels_[binding_eV,kinetic_eV,electrons,make-up]": [[10.7, 23.3, 2, "34% Cl 3p, 30% Ge 4s"], [11.8, 30.5, 4, "78% Cl 3p"], [12.8, 46.5, 2, "71% O 2p"], [13.1, 41.2, 2, "51% O 2p, 35% Cl 3p"], [15.7, 38.0, 2, "38% O 2p, 27% Cl 3p"], [18.5, 34.5, 2, "50% O 2p, 31% Ge 4s"], [24.7, 14.8, 2, "85% Cl 3s"], [31.2, 70.8, 2, "72% O 2s"], [523.3, 793.9, 2, "100% O 1s", "DFT's"]], "BEB_cross_section_Å²": {"12 eV": 0.226, "15 eV": 1.43, "20 eV": 3.48, "30 eV": 6.24, "50 eV": 8.4, "70 eV": 8.78, "100 eV": 8.46, "200 eV": 6.61, "500 eV": 3.83, "1000 eV": 2.31}, "its_peak": {"eV": 70, "Å²": 8.78}, "BEB_rate_coefficient_for_Maxwellian_electrons_m³_per_s": {"kT = 2 eV": 1.9e-16, "kT = 3 eV": 1.8e-15, "kT = 5 eV": 1.2e-14, "kT = 10 eV": 6.3e-14}, "agreement": "Its first level, at 10.66 eV, is within 1% of ωB97M-V's vertical ionisation energy. Its peak is 11% above that on Hartree–Fock's levels, and its rate at kT = 3 eV is 19% above theirs."}, "in_ωB97M-V": {"dipole_moment_D": 0.98, "mean_polarisability_Å³": 7.46}, "atoms_in_ωB97X-D3(BJ)_Å": "Ge 0.000 0.000 0.000; Cl 1.362 -0.014 -1.733; O 0.645 1.434 0.814; H 1.384 1.863 0.369", "run_times": ["ωB97X-D3(BJ) relaxations of a neutral species, with its vibrations, and its single points in four functionals and with spin–orbit coupling, and its ions at that structure, its Hartree–Fock orbitals and its dipole in small fields, in PySCF (4 atoms): 216 s on 4 vCPUs (AMD EPYC).", "ωB97X-D3(BJ) single points of a neutral and its cation, with the neutral's Hartree–Fock orbitals and G0W0 levels, in PySCF (4 atoms): 30 s on 4 vCPUs (Intel Xeon)."]}